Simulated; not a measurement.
{"formula": "Cs2SnI6", "space_group": "Fm-3m", "property": "the optical frequencies, with the atoms that move in each", "method": {"name": "lattice dynamics at Γ, starting from the crystal as relaxed in HSEsol", "program": "our DFT code", "run_in": "HSEsol", "as_run": ["Our DFT code calculated the vibrations at Γ by perturbation theory in HSEsol, for the relaxed crystal. The force constants come from a coarser k-mesh than usual, and are corrected by the change that r²SCAN shows between the two."], "in_general": "The harmonic frequencies at the zone centre of the primitive cell are calculated in the ground state's own method and magnetic order, for a metal or an insulator. They leave out the longitudinal shift, anharmonicity and the rest of the zone, so they can't show that a crystal is stable. Against 15 or more crystals' measurements, r²SCAN's and HSE06's highest frequency was typically 2 or 3% off, more if soft. Our DFT code gives the force constants, or VASP the forces on displaced atoms, from which our own scripts take them. The scripts impose the crystal's symmetry and the acoustic sum rule, and find the modes."}, "notes": ["Our DFT code calculated the vibrations at Γ by perturbation theory in HSEsol, for the relaxed crystal. The force constants come from a coarser k-mesh than usual, and are corrected by the change that r²SCAN shows between the two."], "caution": "Some of these results are doubtful; see the notes after them.", "structure": {"cell": {"a": 11.615}, "sites": [["Cs", "8c", 0.25, 0.25, 0.25], ["Sn", "4a", 0, 0, 0], ["I", "24e", 0.2446, 0, 0]], "relaxed_in": "HSEsol", "starting_structure": "a measured one from the Crystallography Open Database"}, "values": {"lowest_optical_vibration_at_Γ_in_cm⁻¹": 12, "highest_vibration_at_Γ_without_the_longitudinal_shift_in_cm⁻¹": 169}, "notes_on_the_results": {"notes": ["Optical vibrations at Γ in cm⁻¹, each with the element that has the largest share of its kinetic energy: 12 (×3, 100% I), 34 (×3, 97% Cs), 37 (×3, 76% Cs), 49 (×3, 100% I), 72 (×3, 97% I), 81 (×3, 84% I), 96 (×2, 100% I), 130 (100% I), 169 (×3, 70% Sn). In a polar crystal these are the transverse frequencies.", "The lowest frequency is too near zero to tell whether the crystal would distort, since for such a vibration a real one under 20 cm⁻¹ can't be told from an imaginary one.", "Each element's frequency in cm⁻¹, if one of its atoms moved in every primitive cell, all in step, with the other atoms held, as a root mean square over sites and directions: Cs 34, Sn 145 and I 75. The root mean square of all the frequencies at Γ, with the three acoustic ones as zero, is 80 cm⁻¹."], "on_the_method": {"caveats": ["The lowest frequency is too near zero to tell whether the crystal would distort, since for such a vibration a real one under 20 cm⁻¹ can't be told from an imaginary one."]}}, "run_times": {"this_calculation": ["Our DFT code, HSEsol DFPT Γ-point phonons with their ground state (9 atoms, 3×3×3 k-mesh): 4.4 min on 32 vCPUs (Intel Xeon).", "Our DFT code, r²SCAN DFPT Γ-point phonons with their ground state (9 atoms, 3×3×3 k-mesh): 44 s on 4 vCPUs (Intel Xeon).", "Our DFT code, r²SCAN DFPT Γ-point phonons with their ground state (9 atoms, 5×5×5 k-mesh): 44 s on 16 vCPUs (Intel Xeon).", "Together these used 2.6 vCPU-hours."]}}